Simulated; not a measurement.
{"formula": "CaY2Ga2", "space_group": "P4/mbm", "property": "relaxed structure and formation energy", "method": {"name": "r²SCAN", "program": "dft", "known_error": "On alloys and other crystals with few anions or none in our tests, it missed measured formation enthalpies by 0.05 eV per atom and volumes by 1.5% on average. Its competing phases and elements may have used any of our builds. Put on one zero, their energies agreed within 0.13 meV per atom in nine of ten, but about one magnetic run in fifty ended in another state."}, "notes": ["A learned potential took the relaxation's first steps, and DFT finished it. No distortion of lower symmetry was looked for, except any that an order of spins or orbitals brings, so the crystal may be unstable against one.", "The hull is built from a list of measured and predicted phases of these elements, in the same method. Most of those were relaxed by a learned potential and then loosely by DFT, which in a few left the potential's cell as it was.", "In our tests the cohesive energies of 22 transition metals missed by 0.4 eV per atom on average, and a compound carries its elements' errors in proportion.", "The states at the Fermi level are averaged over about 0.1 eV.", "The formation energy is relative to fcc Ca, hcp Y (ferromagnetic in r²SCAN, unlike the real metal; the moments lower that metal by about 40 meV per Y atom) and α-Ga.", "Our list of phases has no other structure of this formula, so none was compared."], "caution": "Some of these results are doubtful; see the notes after them.", "values": {"formation_energy_eV_per_atom": -0.559, "energy_above_hull_meV_per_atom": 53, "cohesive_energy_eV_per_atom": 3.76, "band_gap_eV": 0.0, "states_at_fermi_level_per_eV_per_atom": 0.59, "unenhanced_sommerfeld_coefficient_mJ_per_K2_per_mol_of_atoms": 1.4, "density_g_per_cm3": 4.6, "volume_Å3_per_atom": 25.81, "magnetic_order": "ferromagnetic", "kind_of_order_is_decided_in_this_method": false, "net_moment_μB_per_formula_unit": 0.87, "dimensions_of_bonding": 3, "is_polar": false, "nearest_neighbours_Å": {"Ga–Ga": 2.66, "Y–Ga": 3.1, "Ca–Ga": 3.17}, "neighbours": {"Ca": "4 Ga at 3.17 Å, 8 Y at 3.58 Å and 2 Ca at 4.11 Å", "Y": "6 Ga (2 at 3.10 and 4 at 3.13 Å) and 4 Ca at 3.58 Å", "Ga": "1 Ga at 2.66 Å, 6 Y (2 at 3.10 and 4 at 3.13 Å) and 2 Ca at 3.17 Å"}, "shortest_distances_of_other_pairs_Å": {"Y–Y": 3.9}, "lowest_mixture_of_other_formulas": [{"formula": "YGa", "space_group": "Cmcm", "share_of_atoms": 0.8, "formation_energy_eV_per_atom": -0.764, "structure_is_from": "the Materials Project"}, {"formula": "Ca", "share_of_atoms": 0.2}], "energy_above_that_mixture_meV_per_atom": 53}, "structure": {"cell": {"a": 7.927, "c": 4.108}, "sites": [["Ca", "2a", 0, 0, 0], ["Y", "4h", 0.1741, 0.6741, 0.5], ["Ga", "4g", 0.3814, 0.8814, 0]], "relaxed_in": "r²SCAN", "before_relaxation": {"source": "a calculated one from the Alexandria database", "space_group": "P4/mbm", "cell": {"a": 8.032, "c": 4.037}, "sites": [["Ca", "2a", 0, 0, 0], ["Y", "4h", 0.177, 0.677, 0.5], ["Ga", "4g", 0.3822, 0.8822, 0]]}}, "notes_on_the_results": {"notes": ["A rougher run with slight opposed spins ended close enough in energy to parallel spins that those may not be the lowest, so the kind of order isn't decided.", "DFT often gives a metal weak moments that the real one lacks, so this one's may not be real."]}, "run_times": {"relaxation_and_ground_state": ["The learned potential PET-MAD, first guess at the structure, which DFT may not use (10 atoms): 16 s on 4 vCPUs (AMD EPYC).", "r²SCAN single point, 8 runs (10 atoms): from 10 s (160 k-points, light settings) to 1.7 min (160 k-points, spin-polarised, light settings) on 4 vCPUs (Intel Xeon), summing to 5.0 min.", "r²SCAN single point, 4 runs (spin-polarised): from 11 s to 21 s (both of those: 20 atoms, 96 k-points, light settings) on 16 vCPUs (AMD EPYC), summing to 56 s.", "r²SCAN relaxation, 2 runs (10 atoms, 160 k-points, 6 steps): 8 s and 14 s (spin-polarised) on 16 vCPUs.", "r²SCAN single point with band energies (10 atoms, 350 k-points, bands at 108 k-points, spin-polarised): 15 s on 16 vCPUs (AMD EPYC).", "Together these used 46 vCPU-minutes."]}}